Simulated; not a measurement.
{"series": "Tl on In in InAs", "what_changes": "the dopant's concentration, and with it the shape of its ordered array", "about": "These values are gathered from the members' own records, and the series may have further members that aren't given here. A pair of members is compared in the methods that have both. The methods disagree on it if two put it in opposite orders, each by more than any stated margin, and it's otherwise too close to tell if one is within that margin. Signs are counted likewise. A percentage is null where the mean size is within the margin. Agreement between methods doesn't show that they're right.", "quantities": [{"quantity": "free electrons for each dopant, with holes negative", "methods_and_checks": ["Plane-wave PAW calculations in VASP 6.6.1 (our patched build) of ordered supercells with the undoped lattice, on r²SCAN's structures (with rVV10 in a layered host), with no spin–orbit coupling. Our own script unfolds their bands onto the host's."], "members": [{"member": "1.56% of the In sites (2.8×10²⁰ cm⁻³)", "r²SCAN": 0.0, "TASK": 0.0, "LAK": 0.0}, {"member": "3.12% of the In sites (5.6×10²⁰ cm⁻³)", "HSE06": 0.0, "r²SCAN": 0.0, "TASK": 0.0, "LAK": 0.0}, {"member": "6.25% of the In sites (1.1×10²¹ cm⁻³)", "HSE06": 0.0, "r²SCAN": 0.0, "TASK": 0.0, "LAK": 0.0}], "agreement": {"margin": 0.15, "all methods": {"on_each_member's_sign": {"agree": 0, "disagree": 0, "too_close_to_tell": 3}, "on_each_pair's_order": {"agree": 0, "disagree": 0, "too_close_to_tell": 3}}, "TASK against r²SCAN": {"on_each_member's_sign": {"agree": 0, "disagree": 0, "too_close_to_tell": 3}, "on_each_pair's_order": {"agree": 0, "disagree": 0, "too_close_to_tell": 3}, "mean_difference": 0.0, "mean_absolute_difference_as_percent_of_the_mean_size": null, "mean_absolute_difference_in_changes_between_members_as_percent_of_their_mean_size": null}, "LAK against r²SCAN": {"on_each_member's_sign": {"agree": 0, "disagree": 0, "too_close_to_tell": 3}, "on_each_pair's_order": {"agree": 0, "disagree": 0, "too_close_to_tell": 3}, "mean_difference": 0.0, "mean_absolute_difference_as_percent_of_the_mean_size": null, "mean_absolute_difference_in_changes_between_members_as_percent_of_their_mean_size": null}, "HSE06 against r²SCAN": {"on_each_member's_sign": {"agree": 0, "disagree": 0, "too_close_to_tell": 2}, "on_each_pair's_order": {"agree": 0, "disagree": 0, "too_close_to_tell": 1}, "mean_difference": 0.0, "mean_absolute_difference_as_percent_of_the_mean_size": null, "mean_absolute_difference_in_changes_between_members_as_percent_of_their_mean_size": null}}}, {"quantity": "the gap between the cell's own filled and empty bands, at the undoped lattice, in eV"}, {"quantity": "the change in the gap between the host's band edges, at the undoped lattice, in eV", "methods_and_checks": ["Plane-wave PAW calculations in VASP 6.6.1 (our patched build) of ordered supercells with the undoped lattice, on r²SCAN's structures (with rVV10 in a layered host), with no spin–orbit coupling. Our own script unfolds their bands onto the host's. None of these functionals has the carriers' dynamical screening, which narrows a real doped crystal's gap, and only the hybrid has part of their exchange. The gap's narrowing by carriers missed our check: for Si in β-Ga₂O₃ and Zn in GaAs, HSE06 gave only about 12% of that inferred from measurements, and the meta-GGAs about 5%. For 11 isovalent dopants in tetrahedral hosts and In₂O₃, HSE06's change of gap, with the lattice free, always had the measured sign, and a median error of 0.02 eV, or 18% (15 to 34% in the meta-GGAs). It missed our check on the differences between one host's dopants. The array's shape matters. For 147 dopants in two shapes of cell, scaled to one concentration, r²SCAN's change of gap differed by a median of 0.012 eV (28% of it), and for one in ten by over 0.04 eV, or more than its own size. The edges are the host's own, at Γ and at Γ, and each is the mean of any states that the dopant splits, at one k-point of the cell. Its own states, a split-off one or another valley may lie further into the gap."], "members": [{"member": "1.56% of the In sites (2.8×10²⁰ cm⁻³)", "r²SCAN": -0.026, "TASK": -0.038, "LAK": -0.034}, {"member": "3.12% of the In sites (5.6×10²⁰ cm⁻³)", "HSE06": -0.052, "r²SCAN": -0.052, "TASK": -0.074, "LAK": -0.067}, {"member": "6.25% of the In sites (1.1×10²¹ cm⁻³)", "HSE06": -0.1, "r²SCAN": -0.1, "TASK": -0.138, "LAK": -0.125}], "agreement": {"margin": 0.01, "all methods": {"on_each_member's_sign": {"agree": 3, "disagree": 0}, "on_each_pair's_order": {"agree": 3, "disagree": 0}}, "TASK against r²SCAN": {"on_each_member's_sign": {"agree": 3, "disagree": 0}, "on_each_pair's_order": {"agree": 3, "disagree": 0}, "mean_difference": -0.024, "mean_absolute_difference_as_percent_of_the_mean_size": 40.4, "mean_absolute_difference_in_changes_between_members_as_percent_of_their_mean_size": 35.1}, "LAK against r²SCAN": {"on_each_member's_sign": {"agree": 3, "disagree": 0}, "on_each_pair's_order": {"agree": 3, "disagree": 0}, "mean_difference": -0.016, "mean_absolute_difference_as_percent_of_the_mean_size": 27.0, "mean_absolute_difference_in_changes_between_members_as_percent_of_their_mean_size": 23.0}, "HSE06 against r²SCAN": {"on_each_member's_sign": {"agree": 2, "disagree": 0}, "on_each_pair's_order": {"agree": 1, "disagree": 0}, "mean_difference": 0.0, "mean_absolute_difference_as_percent_of_the_mean_size": 0.0, "mean_absolute_difference_in_changes_between_members_as_percent_of_their_mean_size": 0.0}}}, {"quantity": "the change in the gap once the lattice is free, in eV", "methods_and_checks": ["Plane-wave PAW calculations in VASP 6.6.1 (our patched build) of ordered supercells with the undoped lattice, on r²SCAN's structures (with rVV10 in a layered host), with no spin–orbit coupling. Our own script unfolds their bands onto the host's. None of these functionals has the carriers' dynamical screening, which narrows a real doped crystal's gap, and only the hybrid has part of their exchange. The gap's narrowing by carriers missed our check: for Si in β-Ga₂O₃ and Zn in GaAs, HSE06 gave only about 12% of that inferred from measurements, and the meta-GGAs about 5%. For 11 isovalent dopants in tetrahedral hosts and In₂O₃, HSE06's change of gap, with the lattice free, always had the measured sign, and a median error of 0.02 eV, or 18% (15 to 34% in the meta-GGAs). It missed our check on the differences between one host's dopants. The array's shape matters. For 147 dopants in two shapes of cell, scaled to one concentration, r²SCAN's change of gap differed by a median of 0.012 eV (28% of it), and for one in ten by over 0.04 eV, or more than its own size. The edges are the host's own, at Γ and at Γ, and each is the mean of any states that the dopant splits, at one k-point of the cell. Its own states, a split-off one or another valley may lie further into the gap. To that is added the undoped host's change of gap, in r²SCAN, under the strain that would free the doped cell."], "members": [{"member": "1.56% of the In sites (2.8×10²⁰ cm⁻³)", "r²SCAN": -0.033, "TASK": -0.044, "LAK": -0.04}, {"member": "3.12% of the In sites (5.6×10²⁰ cm⁻³)", "HSE06": -0.064, "r²SCAN": -0.064, "TASK": -0.086, "LAK": -0.079}, {"member": "6.25% of the In sites (1.1×10²¹ cm⁻³)", "HSE06": -0.124, "r²SCAN": -0.124, "TASK": -0.162, "LAK": -0.15}], "agreement": {"margin": 0.01, "all methods": {"on_each_member's_sign": {"agree": 3, "disagree": 0}, "on_each_pair's_order": {"agree": 3, "disagree": 0}}, "TASK against r²SCAN": {"on_each_member's_sign": {"agree": 3, "disagree": 0}, "on_each_pair's_order": {"agree": 3, "disagree": 0}, "mean_difference": -0.0237, "mean_absolute_difference_as_percent_of_the_mean_size": 32.1, "mean_absolute_difference_in_changes_between_members_as_percent_of_their_mean_size": 29.7}, "LAK against r²SCAN": {"on_each_member's_sign": {"agree": 3, "disagree": 0}, "on_each_pair's_order": {"agree": 3, "disagree": 0}, "mean_difference": -0.016, "mean_absolute_difference_as_percent_of_the_mean_size": 21.7, "mean_absolute_difference_in_changes_between_members_as_percent_of_their_mean_size": 20.9}, "HSE06 against r²SCAN": {"on_each_member's_sign": {"agree": 2, "disagree": 0}, "on_each_pair's_order": {"agree": 1, "disagree": 0}, "mean_difference": 0.0, "mean_absolute_difference_as_percent_of_the_mean_size": 0.0, "mean_absolute_difference_in_changes_between_members_as_percent_of_their_mean_size": 0.0}}}, {"quantity": "the lattice's mean linear strain over the dopants' density, in Å³", "methods_and_checks": ["r²SCAN in VASP 6.6.1 (our patched build): the stress of an ordered supercell, relaxed at the undoped lattice, over the host's stiffness. Against measured lattices, for 17 dopants in Si, Ge, diamond, GaAs, GaSb and two oxides, the median error in the strain over the dopants' density was 0.25 Å³, or 9%, with every sign right, which passed our check. In those oxides, Nb's in SrTiO₃ was 1% too large, and Sn's in In₂O₃ 37% too small. It has no layered host."], "members": [{"member": "1.56% of the In sites (2.8×10²⁰ cm⁻³)", "r²SCAN": 1.36}, {"member": "3.12% of the In sites (5.6×10²⁰ cm⁻³)", "r²SCAN": 1.3}, {"member": "6.25% of the In sites (1.1×10²¹ cm⁻³)", "r²SCAN": 1.32}]}]}